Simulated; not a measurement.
{"step": "Ta(NH2)Br5* → Ta(NH2)Br4* + Br*", "face": "ε-TaN(10-11)", "about": "Part of a network of reactions for the thermal atomic layer deposition of TaN on itself. The slab was cut from the crystal at rev-vdW-DF2's lattice (a = 5.210, c = 2.913 Å), and is 9.2 Å thick, with its lowest 58% of atoms held and N outermost. In rev-vdW-DF2 it had the lowest surface energy of 12 endings with the film's own formula, of 4 low-index faces that aren't polar, each in its smallest cell. In rev-vdW-DF2's tests of this slab with Cl, CO and an adatom, a finer k-mesh than the energies' moved an energy of adsorption by up to 0.02 eV (0.7%), a wider cell (where the site was the same) by 0.006 eV (0.3%), and more held layers by 0.03 eV (1.1%), where the percentages are of those energies' mean size. Vibrations are taken on a rigid slab, so by the reduced mass the stretch of a bond to one of its N, other than H's, can be a quarter or more too low. The film is taken to be this form of the crystal, though it may grow in another, or be amorphous.", "method": "Plane-wave PAW DFT in our DFT code. rev-vdW-DF2 made the structures and vibrations, from starts that learned potentials proposed, and r²SCAN+rVV10, optB88-vdW and RPBE are single points on those structures. optB88-vdW is close kin to rev-vdW-DF2, so their agreement shows little, and RPBE has no dispersion, so it binds large fragments too weakly. A star marks what is adsorbed. Each fragment is alone in its cell on a clean face, where a film that grows is crowded and rough. Energies are electronic, with no zero-point energy unless they say so. The slab is Ta48N48, with its lowest 56 atoms held, in a cell of 1.12 nm² by 27.5 Å, with a dipole correction. Its k-mesh is 2×2 shifted for structures and 3×3 shifted for energies, which are extrapolated from a Gaussian smearing of 0.2 eV. Each energy had a search for lower electronic states. rev-vdW-DF2's also tested for a magnet, and the other methods have spin only where it found one. Wavenumbers are with the slab held still, so by the reduced mass the stretch of a bond to one of its atoms is too low, by up to about half where that atom is much the lighter. Reactants and products are each at their lowest found, and apart, from runs that aren't among those timed here. Atoms count as bonded within 1.22 times the sum of their covalent radii plus 0.1 Å, and hollows of different stacking aren't told apart.", "search": "The learned potential PET-MAD began 18 scans and 40 guesses with the bonds half made, and refined the lowest, which it also tried at 24 other places. Another learned potential climbed from 32 copies of the lowest tops. DFT tried 3 of the lowest paths, and a lower one may exist. Moves between sites and conformers are taken to be faster than the step. One calculator jumped between all these structures, which is the likely cause of any warning on its trajectory's energy.", "known_errors": ["Against 15 barriers of small molecules on Ru, Rh, Ir and NiAl, derived from measurements (three are those of functionals that match molecular beams, one of them RPBE), the mean absolute error was 0.41 eV (46% of the mean size) in rev-vdW-DF2, 0.50 (55%) in r²SCAN+rVV10, 0.35 (39%) in optB88-vdW and 0.16 (18%) in RPBE. On average rev-vdW-DF2 put the 7 from the gas 0.56 eV (77%) too low, the 5 splittings on the surface 0.29 eV (31%) too low and the 3 recombinations 0.28 eV (22%) too high. In rev-vdW-DF2, 29 differences between them of over 0.2 eV (0.87 on average) were 58% off, and 86% had the right sign. So rev-vdW-DF2 missed our pass mark (0.2 eV and 25%, with differences under 50% off and 85% right in sign). RPBE met it. Trends between faces are barely tested. No measured case had a halogen, a precursor or a large ligand, or was on Mo or a silicide.", "In all 26 whole reactions that were checked against tabulated enthalpies (of metal halides, carbonyls and RuO₄), all four methods put the way from the gaseous precursor to the film too far uphill, by a mean 1.6 to 1.9 eV a molecule (47% to 57% of the mean size). Their spread doesn't show this error, and how it's shared among the steps is unknown.", "A random 162 steps were searched again on PET-MAD alone, about three times as hard and from another seed. In rev-vdW-DF2 its top was over 0.1 eV lower (about 14% of a typical barrier) in 24, and that much higher in 11. Only 10 of the lower ones were converged saddles that lead to the products, and those were at most 0.5 eV lower.", "As a test of the program alone, VASP made r²SCAN+rVV10 single points on the same structures for 1099 steps of smaller fragments without spin. Its barriers differed from our DFT code's by a mean 0.004 eV (0.6% of their mean size), and by at most 0.03."], "outcome": "On the lowest proposed path DFT found no saddle, and its start relaxed straight to the products. The top is no stationary point: DFT relaxed it with its reacting coordinates held where PET-MAD's path was highest, and with springs on any other bond within the adsorbate that was about to part.", "top_above_the_reactants_eV": {"rev-vdW-DF2": 0.01, "r²SCAN+rVV10": 0.02, "optB88-vdW": 0.03, "RPBE": 0.02, "range": "0.02 eV, of values near zero (0.02 eV without RPBE)"}, "rates": {"about": "By transition-state theory, at kT/h over the highest in free energy of the top and the two sides, with no tunnelling, diffusion or count of equivalent paths. Where two fragments meet, a constant is per site, and is to be multiplied by both coverages. The adsorbate's atoms vibrate harmonically on a rigid slab, with imaginary modes and those under 50 cm⁻¹ raised to that, which understates the entropy of what is loosely bound.", "°C": [200, 300, 400], "forward": {"rev-vdW-DF2_zero_point_change_to_the_top_eV": -0.02, "rev-vdW-DF2_prefactor_over_the_top_at_300_°C_per_s": "1.5e+12", "log10_rate_constant_per_s": {"rev-vdW-DF2": [12.3, 12.2, 12.2], "r²SCAN+rVV10": [12.2, 12.2, 12.2], "optB88-vdW": [12.0, 12.1, 12.1], "RPBE": [12.1, 12.1, 12.1], "range": [0.3, 0.1, 0.1], "range_without_RPBE": [0.3, 0.1, 0.1]}}}, "in_rev-vdW-DF2": {"apart": {"Ta(NH2)Br5*": "Br to 1 Ta; Br to 2 Ta (×2)", "Br*": "Br to 2 Ta"}, "along_the_path": {"top": {"eV_against_the_top_on_the_structures_mesh": 0.0, "parting_Ta1–Br6_Å": 3.18, "bonded": "Br to 2 Ta; Br to 1 Ta; Br to 3 Ta"}, "after": {"eV_against_the_top_on_the_structures_mesh": -0.31, "parting_Ta1–Br6_Å": 3.97, "bonded": "Br to 2 Ta (×2); Br to 1 Ta"}}, "at_the_top": {"bonds_to_the_slab_Å": {"Br3–Ta(s)": [2.67, 2.83], "Br4–Ta(s)": [2.69], "Br6–Ta(s)": [2.65, 3.07, 3.23]}, "own_bonds_Å": {"Ta1–Br2": 2.45, "Ta1–Br3": 3.13, "Ta1–Br4": 2.65, "Ta1–Br5": 2.45, "Ta1–Br6": 3.18, "Ta1–N7": 1.93, "N7–H8": 1.04, "N7–H9": 1.02}, "bader_charge_e": -1.14, "bader_charges_e": {"Ta1": 1.94, "Br2": -0.46, "Br3": -0.59, "Br4": -0.57, "Br5": -0.47, "Br6": -0.6, "N7": -1.21, "H8": 0.43, "H9": 0.39}, "work_function_eV": {"clean": 4.28, "with_it": 4.43}, "d_band_centre_of_the_bonded_atoms_when_clean_eV": 0.91, "moment_of_the_cell_μB": 0.87, "largest_move_of_a_slab_atom_Å": 0.11, "wavenumbers_cm-1": "14 21 30 36 42 53 58 61 69 73 79 106 126 146 157 163 189 209 242 246 320 576 666 684 1436 3162 3442", "structure_Å": "Ta1 0.00 0.00 3.12; Br2 1.73 0.61 4.74; Br3 -2.45 -0.80 1.35; Br4 1.39 -1.96 2.02; Br5 -1.35 -1.40 4.61; Br6 2.01 1.76 1.40; N7 -0.95 1.66 2.93; H8 -1.23 2.06 2.01; H9 -1.18 2.28 3.71; Ta(s) -1.76 -1.76 -1.23; Ta(s) -3.08 1.00 -0.52; Ta(s) 2.33 -1.71 -0.49; Ta(s) 3.61 0.86 -1.26; Ta(s) 0.12 0.90 -0.87; Ta(s) 2.32 3.56 -0.53"}}, "notes": ["Ta(NH2)Br4* has no energy, as it relaxed to Ta(NH2)Br2* + 2 Br*.", "Another path has a saddle in rev-vdW-DF2, at +0.50 eV from this top.", "Past the top further bonds part, to give Ta(NH2)Br3* + 2 Br*, so the path doesn't end at the equation's products, and any backward rate follows only from detailed balance."], "run_times": ["a search for a fragment's poses with the learned potential PET-MAD (105 atoms): 924 s on 16 vCPUs (Intel Xeon).", "a search for a step's saddles with the learned potential PET-MAD (105 atoms): 1,050 s on 16 vCPUs (AMD EPYC).", "rev-vdW-DF2 search for a saddle and its ends in our DFT code, with the learned potential PET-MAD choosing the steps, 2 runs (105 atoms): 4,779 to 7,805 s each on 16 vCPUs (AMD EPYC, Intel Xeon).", "rev-vdW-DF2 relaxation of a slab in our DFT code (96 atoms): 72 s on 16 vCPUs (AMD EPYC).", "rev-vdW-DF2 single point on a slab in our DFT code, with a search for lower electronic states, 2 runs (96 atoms): 88 to 674 s each on 16 vCPUs (AMD EPYC, Intel Xeon).", "r²SCAN+rVV10 single point on a slab in our DFT code, with a search for lower electronic states (96 atoms): 280 s on 16 vCPUs (AMD EPYC).", "optB88-vdW single point on a slab in our DFT code, with a search for lower electronic states (96 atoms): 127 s on 16 vCPUs (Intel Xeon).", "RPBE single point on a slab in our DFT code, with a search for lower electronic states (96 atoms): 103 s on 16 vCPUs (Intel Xeon).", "searches for saddles and their ends with a learned potential, and not DFT (105 atoms): 28 s on one shared H100.", "rev-vdW-DF2 single point on a slab in our DFT code, with a search for lower electronic states (105 atoms): 291 s on 32 vCPUs (AMD EPYC).", "r²SCAN+rVV10 single point on a slab in our DFT code, with a search for lower electronic states (105 atoms): 3,570 s on 32 vCPUs (Intel Xeon).", "optB88-vdW single point on a slab in our DFT code, with a search for lower electronic states (105 atoms): 529 s on 32 vCPUs (AMD EPYC).", "RPBE single point on a slab in our DFT code, with a search for lower electronic states (105 atoms): 438 s on 32 vCPUs (AMD EPYC).", "rev-vdW-DF2 force constants of an adsorbate by finite differences in our DFT code, 2 runs (105 atoms): 1,517 to 2,115 s each on 16 vCPUs (AMD EPYC, Intel Xeon)."]}